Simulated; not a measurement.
{"formula": "HoB12H12", "space_group": "C2/c", "property": "relaxed structure and formation energy", "method": {"name": "r²SCAN", "program": "our DFT code", "known_error": "On layered and molecular crystals in our tests, it missed measured formation enthalpies by 0.09 eV per atom on average, and without dispersion forces made volumes 4% too large. Its competing phases and elements may have used any of our builds. Put on one zero, their energies agreed within 0.13 meV per atom in nine of ten, but about one magnetic run in fifty ended in another state."}, "notes": ["A learned potential took the relaxation's first steps, and DFT finished it. No distortion of lower symmetry was looked for, except any that an order of spins or orbitals brings, so the crystal may be unstable against one.", "The hull is built from a list of measured and predicted phases of these elements, in the same method. Most of those were relaxed by a learned potential and then loosely by DFT, which in a few left the potential's cell as it was.", "The formation energy leaves out zero-point energy, which matters with so much hydrogen.", "A label such as B1 counts that element's sites, in the structure's order.", "Our list of phases has no other structure of this formula, so none was compared.", "Ho is calculated as trivalent, with its 4f electrons held in the core, so their moment and levels are left out. Its PAW file is pslibrary's, regenerated with an added f projector that was set by agreement with VASP.", "Holding 4f in the core leaves false steps in formation energy from one lanthanide to the next. The energy above the hull mostly cancels these steps. A frozen 4f shell overstates the lanthanides' contraction. In our r²SCAN tests against measured cells, insulators' volumes were typically 2% too large with Pr or Nd and 1 to 2% too small with Dy to Tm, against 0.5% too large with Y, La or Lu.", "r²SCAN can choose the wrong magnetic order, or give one to a crystal that really has none."], "caution": "Some of these results are doubtful; see the notes after them.", "values": {"formation_energy_eV_per_atom": -0.286, "energy_above_hull_meV_per_atom": 0, "band_gap_eV": 1.0, "gap_is_direct": false, "least_direct_gap_eV": 1.13, "density_g_per_cm3": 2.0, "volume_Å3_per_atom": 10.18, "magnetic_order_without_4f_moments": "antiferromagnetic", "kind_of_order_is_decided_in_this_method": true, "net_moment_without_4f_moments_μB_per_formula_unit": 0.0, "dimensions_of_bonding": 2, "is_polar": false, "nearest_neighbours_Å": {"B–H": 1.19, "Ho–H": 2.23}, "neighbours": {"Ho": "8 H at 2.23 to 2.57 Å", "B1, B2, B3, B4, B5 and B6": "1 H at 1.19 to 1.22 Å and 5 B at 1.75 to 1.79 Å", "H1 and H5": "1 B at 1.19 Å", "H2 and H3": "1 B at 1.21 Å and 1 Ho at 2.34 to 2.57 Å", "H4 and H6": "1 B at 1.21 to 1.22 Å and 1 Ho at 2.23 to 2.28 Å"}, "shortest_distances_of_other_pairs_Å": {"Ho–B": 2.69}, "lowest_mixture_of_other_formulas": [{"formula": "B14H16", "space_group": "C2/c", "share_of_atoms": 0.704, "formation_energy_eV_per_atom": -0.108, "structure_is_by_analogy": true}, {"formula": "HoB4", "space_group": "P4/mbm", "share_of_atoms": 0.157, "formation_energy_eV_per_atom": -0.671, "structure_is_from": "the Materials Project"}, {"formula": "Ho(BH4)3", "space_group": "Fm-3c", "share_of_atoms": 0.139, "formation_energy_eV_per_atom": -0.338, "structure_is_by_analogy": true}], "energy_above_that_mixture_meV_per_atom": -58}, "structure": {"cell": {"a": 6.629, "b": 12.288, "c": 12.498, "beta": 91.55}, "sites": [["Ho", "4e", 0, 0.1937, 0.25], ["B", "8f", 0.0423, 0.1382, 0.8858], ["B", "8f", 0.0877, 0.0223, 0.8046], ["B", "8f", 0.0893, 0.2549, 0.8046], ["B", "8f", 0.1598, 0.2099, 0.6761], ["B", "8f", 0.1632, 0.0659, 0.6747], ["B", "8f", 0.2397, 0.1382, 0.7929], ["H", "8f", 0.0752, 0.1388, -0.0203], ["H", "8f", 0.0891, 0.3594, 0.1722], ["H", "8f", 0.1629, 0.3363, 0.8427], ["H", "8f", 0.1547, 0.0588, 0.3475], ["H", "8f", 0.2207, 0.4836, 0.3771], ["H", "8f", 0.2213, 0.2412, 0.3796]], "relaxed_in": "r²SCAN", "before_relaxation": {"source": "a guess, made by putting other elements into another crystal's structure, and relaxing or resizing it with learned potentials", "space_group": "C2/c", "cell": {"a": 6.715, "b": 12.184, "c": 10.693, "beta": 90.48}, "sites": [["Ho", "4e", 0, 0.171, 0.25], ["B", "8f", 0.0372, 0.1636, 0.9069], ["B", "8f", 0.0847, 0.0463, 0.8132], ["B", "8f", 0.0874, 0.2818, 0.8134], ["B", "8f", 0.1599, 0.2357, 0.6637], ["B", "8f", 0.1634, 0.0904, 0.6615], ["B", "8f", 0.2361, 0.1637, 0.7996], ["H", "8f", 0.07, 0.1635, 0.0186], ["H", "8f", 0.0937, 0.3374, 0.1603], ["H", "8f", 0.1534, 0.3663, 0.8562], ["H", "8f", 0.1544, 0.0355, 0.3629], ["H", "8f", 0.2191, 0.4592, 0.3998], ["H", "8f", 0.2266, 0.2117, 0.4009]]}}, "notes_on_the_results": {"notes": ["Its only moments lie outside the 4f shells of Ho. The real crystal's order would be set by the 4f moments, which are left out.", "The crystal's relaxation moved far from the starting structure.", "The strongest bonds, judged by their lengths, form layers, and the shortest contact between those is H–H at 2.80 Å.", "The formation energy is relative to hcp Ho (taken without spin, though weak 5d moments would lower that metal by about 20 meV per atom in r²SCAN with 4f frozen), α-rhombohedral B and H₂ molecules.", "The band gap is indirect, from a point near k = (0.57, 0, −0.01) to the zone-boundary point k = (0, 0, 0.5). The least direct gap lies at a point near k = (0.44, 0, −0.44). Here k is in the reciprocal axes of the conventional cell.", "Where a spin is spread over several atoms, as here, the gap in r²SCAN was typically about half of HSE06's in our tests."]}, "run_times": {"relaxation_and_ground_state": ["The learned potential PET-OMat, first guess at the structure, which DFT may not use (50 atoms): 24 s on 4 vCPUs (Intel Xeon).", "Our DFT code, r²SCAN single point, 22 runs: from 5 s (50 atoms, 24 k-points, spin-polarised, light settings) to 58 s (50 atoms, 96 k-points, spin-polarised) on 16 vCPUs, summing to 7.7 min.", "Our DFT code, r²SCAN relaxation, 4 runs (50 atoms, spin-polarised): from 21 s (40 k-points, 2 steps) to 44 s (108 k-points, 2 steps) on 16 vCPUs, summing to 2.2 min.", "Our DFT code, r²SCAN single point with band energies, 2 runs (50 atoms, 108 k-points, spin-polarised): 39 s (bands at 50 k-points) and 2.4 min (bands at 49 k-points) on 16 vCPUs.", "Together these used 3.5 vCPU-hours."]}}